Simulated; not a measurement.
{"formula": "Pd2Cu4Au5", "space_group": "P-1", "property": "Bader charges", "method": {"name": "r²SCAN, with Bader's analysis of the density", "program": "our DFT code", "known_error": "In our tests on over 100 crystals, our DFT code's and VASP's mean charges of an element differed by 0.01 e in the median, and by about 0.3 e at most, in perchlorates, where our DFT code's match a calculation with all the electrons."}, "notes": ["A Bader charge is not an oxidation state: in a salt it's usually smaller, and in an alloy it also counts how the atoms share the space.", "Our own script averages the atoms' charges, and gives any maximum of the density on a bond between two like atoms of a non-metal or metalloid to those atoms.", "Electrons between the atoms, as in an electride, count as an atom's unless the density has a maximum there.", "The values leave out spin–orbit coupling."], "structure": {"cell": {"a": 4.726, "b": 4.863, "c": 7.364, "alpha": 88.19, "beta": 83.76, "gamma": 78.25}, "sites": [["Pd", "2i", 0.0803, 0.8222, 0.6424], ["Cu", "2i", 0.1791, 0.6371, 0.2756], ["Cu", "2i", 0.4536, 0.0954, 0.186], ["Au", "1a", 0, 0, 0], ["Au", "2i", 0.287, 0.4381, 0.9086], ["Au", "2i", 0.3612, 0.2735, 0.5441]], "relaxed_in": "r²SCAN", "starting_structure": "a calculated one from the Alexandria database"}, "values": {"mean_charges_e": {"Pd": -0.09, "Cu": 0.36, "Au": -0.25}, "mean_basin_volumes_Å3": {"Pd": 15.5, "Cu": 11.3, "Au": 17.7}}, "ground_state": {"method": "r²SCAN", "program": "our DFT code", "energy_above_hull_meV_per_atom": 32, "magnetic_order": "none"}, "run_times": {"this_property": ["Our DFT code, r²SCAN single point with Bader charges (11 atoms, 540 k-points): 23 s on 16 vCPUs (AMD EPYC)."]}}